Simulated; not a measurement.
{"formula": "Fr2HgI2Cl2", "space_group": "P2_1/m", "property": "electric field gradients and quadrupole couplings", "method": {"name": "r²SCAN+rVV10", "program": "dft", "known_error": "These runs use's own PAW data, which differ from the ground state's."}, "notes": ["The gradients are for atoms at rest. Vzz is the tensor's principal value of largest size. A coupling is the size of eQVzz/h, for the isotope's tabulated quadrupole moment Q (Stone, IAEA, INDC(NDS)-0833, 2021). A site's number counts its element's sites in the structure's order.", "Spin–orbit coupling is left out, which can move the gradients at and beside Hg and I. In our tests it moved some heavy elements' by next to nothing, and Bi's in Bi₂Se₃ by over half.", "We haven't compared a gradient at Fr1, Fr2 and Hg with measurement, so the known error doesn't cover it.", "The remaining notes are on the crystal's structure and ground state.", "Nearly all the compounds of Fr from which the hull is built are copies of like elements' compounds, so a missing competing phase is likelier than usual.", "The gap of a halide in r²SCAN+rVV10 is typically 25 to 35% too narrow, by our tests.", "With spin–orbit coupling a gap in r²SCAN+rVV10 is usually too narrow, so it needn't be nearer the real one than the gap without."], "structure": {"cell": {"a": 7.903, "b": 7.722, "c": 10.19, "beta": 109.09}, "sites": [["Fr", "2e", 0.2023, 0.25, 0.0502], ["Fr", "2e", 0.1925, 0.25, 0.5489], ["Hg", "2e", 0.7516, 0.25, 0.6892], ["I", "2e", 0.6117, 0.25, 0.4053], ["I", "2e", 0.6151, 0.25, 0.9036], ["Cl", "4f", 0.0098, 0.5028, 0.2503]], "relaxed_in": "r²SCAN+rVV10", "starting_structure": "a guess, made by putting other elements into another crystal's structure, with its cell estimated from like compounds, by learned potentials and a fit to DFT's volumes"}, "values": {"sites": {"Fr1": {"Vzz_1e21_V_per_m2": 11.6, "asymmetry": 0.61}, "Fr2": {"Vzz_1e21_V_per_m2": -11.5, "asymmetry": 0.7}, "Hg": {"Vzz_1e21_V_per_m2": -15.4, "asymmetry": 0.56, "Vzz_axis": "along c", "isotope": "201Hg", "quadrupole_coupling_size_MHz": 144, "highest_NQR_line_MHz": 75.6}, "I1": {"Vzz_1e21_V_per_m2": 55.7, "asymmetry": 0.01, "isotope": "127I", "quadrupole_coupling_size_MHz": 926, "highest_NQR_line_MHz": 278}, "I2": {"Vzz_1e21_V_per_m2": 56.6, "asymmetry": 0.03, "isotope": "127I", "quadrupole_coupling_size_MHz": 942, "highest_NQR_line_MHz": 283}, "Cl": {"Vzz_1e21_V_per_m2": 9.77, "asymmetry": 0.05, "isotope": "35Cl", "quadrupole_coupling_size_MHz": 19.3, "highest_NQR_line_MHz": 9.65}}}, "ground_state": {"method": "r²SCAN+rVV10", "program": "dft", "energy_above_hull_meV_per_atom": 0, "magnetic_order": "none"}, "run_times": {"this_property": ["r²SCAN+rVV10 single point with electric field gradients (14 atoms, 72 k-points): 56 s on 4 vCPUs (Intel Xeon)."]}}